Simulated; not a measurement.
{"formula": "ThPtIn", "space_group": "P-62m", "property": "relaxed structure and formation energy", "method": {"name": "r²SCAN", "program": "our DFT code", "known_error": "On alloys and other crystals with few anions or none in our tests, it missed measured formation enthalpies by 0.05 eV per atom and volumes by 1.5% on average."}, "notes": ["A learned potential took the relaxation's first steps, and DFT finished it. No distortion of lower symmetry was looked for, except any that an order of spins or orbitals brings, so the crystal may be unstable against one.", "The values with spin–orbit coupling rest on a further run, with no atom moved. All the others leave it out. In our tests on ThN and ThTe, the coupling raised the formation energy by 0.01 eV per atom in our DFT code, but by 0.06 and 0.03 in VASP.", "The hull is built from a list of measured and predicted phases of these elements, in the same method. Most of those were relaxed by a learned potential and then loosely by DFT, which in a few left the potential's cell as it was.", "In our tests the cohesive energies of 22 transition metals missed by 0.4 eV per atom on average, and a compound carries its elements' errors in proportion.", "In our tests the cohesive energies of Th to Cm missed by up to 1 eV per atom.", "The states at the Fermi level are averaged over about 0.1 eV.", "A label such as Pt1 counts that element's sites, in the structure's order.", "The formation energy is relative to fcc Th, fcc Pt and tetragonal In.", "Our list of phases has no other structure of this formula, so none was compared.", "Thorium has no stable isotope, so this crystal is radioactive."], "values": {"formation_energy_eV_per_atom": -1.082, "energy_above_hull_meV_per_atom": 0, "cohesive_energy_eV_per_atom": 5.76, "band_gap_eV": 0.0, "states_at_fermi_level_per_eV_per_atom": 0.41, "unenhanced_sommerfeld_coefficient_mJ_per_K2_per_mol_of_atoms": 0.97, "density_g_per_cm3": 12.88, "volume_Å3_per_atom": 23.29, "magnetic_order": "none", "formation_energy_with_spin_orbit_eV_per_atom": -1.086, "band_gap_with_spin_orbit_eV": 0.0, "states_at_fermi_level_with_spin_orbit_per_eV_per_atom": 0.4, "dimensions_of_bonding": 3, "is_polar": false, "nearest_neighbours_Å": {"Pt–In": 2.81, "Th–Pt": 3.1}, "neighbours": {"Th": "5 Pt (4 at 3.10 and 1 at 3.14 Å), 6 In (2 at 3.32 and 4 at 3.45 Å) and 4 Th at 3.97 Å", "Pt1": "6 In at 2.81 Å and 3 Th at 3.14 Å", "Pt2": "3 In at 2.92 Å and 6 Th at 3.10 Å", "In": "4 Pt (2 at 2.81 and 2 at 2.92 Å), 2 In at 3.25 Å and 6 Th (2 at 3.32 and 4 at 3.45 Å)"}, "lowest_mixture_of_other_formulas": [{"formula": "Th2Pt2In", "space_group": "P4/mbm", "share_of_atoms": 0.741, "formation_energy_eV_per_atom": -1.201, "structure_is_by_analogy": true}, {"formula": "ThPt2In7", "space_group": "I4/mmm", "share_of_atoms": 0.185, "formation_energy_eV_per_atom": -0.556, "structure_is_by_analogy": true}, {"formula": "ThIn3", "space_group": "Pm-3m", "share_of_atoms": 0.074, "formation_energy_eV_per_atom": -0.455, "structure_is_from": "the Materials Project"}], "energy_above_that_mixture_meV_per_atom": -56}, "structure": {"cell": {"a": 7.599, "c": 4.191}, "sites": [["Th", "3f", 0.4133, 0, 0], ["Pt", "1a", 0, 0, 0], ["Pt", "2d", "1/3", "2/3", 0.5], ["In", "3g", 0.753, 0, 0.5]], "relaxed_in": "r²SCAN", "before_relaxation": {"source": "a calculated one from the Open Quantum Materials Database", "space_group": "P-62m", "cell": {"a": 7.639, "c": 4.191}, "sites": [["Th", "3f", 0.4116, 0, 0], ["Pt", "1a", 0, 0, 0], ["Pt", "2d", "1/3", "2/3", 0.5], ["In", "3g", 0.7509, 0, 0.5]]}}, "notes_on_the_results": {"notes": ["The relaxed crystal is itself among the listed phases, one built by analogy with a form of CePtIn.", "No lower state came from starting with parallel spins."]}, "run_times": {"relaxation_and_ground_state": ["The learned potential PET-MAD, first guess at the structure, which DFT may not use (9 atoms): 12 s on 4 vCPUs (AMD EPYC).", "Our DFT code, r²SCAN single point, 5 runs (9 atoms): from 8 s (225 k-points, light settings) to 46 s (54 k-points, spin-polarised) on 4 vCPUs, summing to 2.5 min.", "Our DFT code, r²SCAN relaxation (9 atoms, 225 k-points, 5 steps): 44 s on 4 vCPUs (AMD EPYC 9R45).", "Our DFT code, r²SCAN single point with band energies (9 atoms, 270 k-points, bands at 120 k-points): 49 s on 4 vCPUs (Intel Xeon 6975P-C).", "Our DFT code, r²SCAN single point with density of states (9 atoms, 112 k-points, 896-point k-mesh for the density of states): 24 s on 4 vCPUs (Intel Xeon 6975P-C).", "Our DFT code, r²SCAN+SOC single point with density of states (9 atoms, 112 k-points, 896-point k-mesh for the density of states): 3.6 min on 4 vCPUs (Intel Xeon 6975P-C).", "Together these used 33 vCPU-minutes."]}}